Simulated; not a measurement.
{"formula": "KTbCr2O8", "space_group": "P2_12_12_1", "property": "relaxed structure and formation energy", "method": {"name": "r²SCAN", "program": "our DFT code", "known_error": "On compounds of trivalent lanthanides with 4f in the core in our tests, it missed measured volumes by 1.5% and five formation enthalpies by 0.1 eV per atom on average. Its competing phases and elements may have used any of our builds. Put on one zero, their energies agreed within 0.13 meV per atom in nine of ten, but about one magnetic run in fifty ended in another state."}, "notes": ["The hull is built from a list of measured and predicted phases of these elements, in the same method. Most of those were relaxed by a learned potential and then loosely by DFT, which in a few left the potential's cell as it was.", "A label such as Cr1 counts that element's sites, in the structure's order.", "Our list of phases has no other structure of this formula, so none was compared.", "Tb is calculated as trivalent, with its 4f electrons held in the core, so their moment and levels are left out. Its PAW file is pslibrary's, regenerated with an added f projector that was set by agreement with VASP.", "Holding 4f in the core leaves false steps in formation energy from one lanthanide to the next. In our tests against measurement, and relative to La₂O₃, the sesquioxides in plain r²SCAN are bound too weakly by 0.4 eV for each Pr, 0.25 for Nd and 0.1 for Sm, and too strongly by up to 0.1 for Tb to Er and 0.2 for Tm. Gd's and Lu's, with 4f in the valence, are 0.15 and 0.2 too weak on that scale. The steps are smaller in alloys. The energy above the hull mostly cancels these steps. A frozen 4f shell overstates the lanthanides' contraction. In our r²SCAN tests against measured cells, insulators' volumes were typically 2% too large with Pr or Nd and 1 to 2% too small with Dy to Tm, against 0.5% too large with Y, La or Lu. Tb's filled 4f level can really lie above the anions' bands, and narrow the gap greatly. Tb₂O₃'s measured optical gap is 3.8 eV (quoted by Gillen et al., arXiv:1208.0503), while in our test HSE06 gave 5.1 with Tb's 4f shell frozen.", "The gap in r²SCAN is usually too narrow, unless a real 4f level lies inside it."], "structure": {"cell": {"a": 5.663, "b": 9.164, "c": 13.611}, "sites": [["K", "4a", 0.211, 0.1014, 0.0963], ["Tb", "4a", 0.2208, 0.4559, 0.6422], ["Cr", "4a", 0.2272, 0.3183, 0.3823], ["Cr", "4a", 0.2315, 0.1519, 0.8412], ["O", "4a", 0, 0.1607, 0.9148], ["O", "4a", 0.025, 0.1938, 0.3975], ["O", "4a", 0.0106, 0.7552, 0.8896], ["O", "4a", 0.0313, 0.8825, 0.4073], ["O", "4a", 0.1645, 0.0134, 0.7713], ["O", "4a", 0.1896, 0.3915, 0.2734], ["O", "4a", 0.1972, 0.4446, 0.467], ["O", "4a", 0.2372, 0.6942, 0.2818]], "relaxed_in": "r²SCAN", "before_relaxation": {"source": "a calculated one from the Materials Project", "space_group": "P2_12_12_1", "cell": {"a": 5.812, "b": 9.214, "c": 13.91}, "sites": [["K", "4a", 0.2372, 0.091, 0.0874], ["Tb", "4a", 0.2232, 0.4579, 0.6422], ["Cr", "4a", 0.2283, 0.3157, 0.3826], ["Cr", "4a", 0.2326, 0.153, 0.8378], ["O", "4a", 0.0048, 0.1567, 0.9126], ["O", "4a", 0.016, 0.1969, 0.3962], ["O", "4a", 0.0195, 0.7679, 0.8927], ["O", "4a", 0.0282, 0.8797, 0.4019], ["O", "4a", 0.1721, 0.0153, 0.7666], ["O", "4a", 0.2053, 0.3896, 0.2739], ["O", "4a", 0.2071, 0.445, 0.4662], ["O", "4a", 0.246, 0.6908, 0.2792]]}}, "values": {"formation_energy_eV_per_atom": -2.433, "energy_above_hull_meV_per_atom": 0, "band_gap_eV": 3.01, "gap_is_direct": true, "least_direct_gap_eV": 3.01, "density_g_per_cm3": 4.04, "volume_Å3_per_atom": 14.72, "magnetic_order_without_4f_moments": "none", "dimensions_of_bonding": 3, "is_polar": false, "nearest_neighbours_Å": {"Cr–O": 1.63, "Tb–O": 2.27, "K–O": 2.7}, "neighbours": {"K": "7 O at 2.70 to 3.15 Å [1 more O at 3.46 Å]", "Tb": "8 O at 2.27 to 2.53 Å", "Cr1 and Cr2": "4 O at 1.63 to 1.65 Å [CrO₄ tetrahedron, angles 102 to 114°]", "O1 and O4": "1 Cr at 1.65 Å, 1 Tb at 2.38 to 2.40 Å and 2 K at 2.73 to 2.96 Å", "O2, O3 and O6": "1 Cr at 1.63 to 1.64 Å and 1 Tb at 2.27 to 2.32 Å", "O5 and O7": "1 Cr at 1.63 to 1.64 Å, 1 Tb at 2.39 to 2.53 Å and 1 K at 2.70 to 2.85 Å", "O8": "1 Cr at 1.63 Å, 1 Tb at 2.36 Å and 1 K at 3.15 Å"}, "shortest_distances_of_other_pairs_Å": {"Tb–Cr": 3.14, "K–Cr": 3.5}, "lowest_mixture_of_other_formulas": [{"formula": "Tb2Cr3O12", "space_group": "Fddd", "share_of_atoms": 0.708, "formation_energy_eV_per_atom": -2.49, "structure_is_by_analogy": true}, {"formula": "K2CrO4", "space_group": "Pnma", "share_of_atoms": 0.292, "formation_energy_eV_per_atom": -2.149, "structure_is_from": "the Materials Project"}], "energy_above_that_mixture_meV_per_atom": -43}, "notes_on_the_results": {"notes": ["DFT reaches this structure both by itself and after a learned potential has taken the relaxation's first steps. No distortion of lower symmetry was looked for, except any that an order of spins or orbitals brings, so the crystal may be unstable against one.", "Through its 8 O, Tb shares an edge with 1 Cr, and corners with 6 Cr. Through its 4 O, Cr1 shares corners with 4 Tb. Through its 4 O, Cr2 shares an edge with 1 Tb, and corners with 2 Tb. That count leaves out K.", "The formation energy is relative to bcc K, hcp Tb (taken without spin, though weak 5d moments would lower that metal by about 20 meV per atom in r²SCAN with 4f frozen), antiferromagnetic bcc Cr and O₂ molecules.", "The relaxed crystal is itself among the listed phases, one from the Materials Project, and the Materials Project or the COD lists a sample in its space group.", "No moments survive from a start with parallel spins.", "The band gap is direct, at a point near k = (0.08, 0.01, 0). Here k is in the reciprocal axes of the conventional cell."]}, "run_times": {"relaxation_and_ground_state": ["The learned potential PET-OMat, first guess at the structure, which DFT may not use (48 atoms): 11 s on 4 vCPUs (Intel Xeon).", "Our DFT code, r²SCAN single point, 3 runs (48 atoms): from 47 s (12 k-points, spin-polarised) to 55 s (16 k-points, spin-polarised) on 4 vCPUs (Intel Xeon 6975P-C), summing to 2.6 min.", "Our DFT code, r²SCAN relaxation, 2 runs (48 atoms, 6 steps): 42 s (16 k-points) and 1.8 min (12 k-points) on 4 vCPUs.", "Our DFT code, r²SCAN single point with band energies, 2 runs (48 atoms, 16 k-points): 11 s (bands at 14 k-points) and 31 s (bands at 47 k-points) on 16 vCPUs (AMD EPYC).", "Our DFT code, r²SCAN single point with band energies (48 atoms, 16 k-points, bands at 19 k-points): 3.7 min on 4 vCPUs (AMD EPYC 7R43).", "Together these used 47 vCPU-minutes."]}}